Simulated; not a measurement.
{"material": "amorphous SiO₂/largely crystalline HfO₂ with an oxide layer of 75% Zr and 25% Lu", "family": "dipole layers between amorphous silica and largely crystalline hafnia", "design": {"dopant": "Zr", "codopant": "Lu", "share": 25}, "added_cations_1e14_per_cm2": {"Lu": 1.81, "Zr": 5.44}, "method": "Learned potentials made this structure. NEP89 quenched the two films, and PET-MAD relaxed them, and then, with every mass set to 25 u, melted the middle of the stack at 5000 K, held it at 3200 K for 4.5 ps, cooled it to 1400 K in 9 ps and then to 100 K, and relaxed it. r²SCAN at 500 eV (PAW, Γ point, dipole correction) then relaxed it for up to 12 steps, towards 0.12 eV/Å. Atoms tagged 0 stayed where the potentials put them, and those tagged 2 moved as one body. The undoped stacks' and crystalline oxides' values were calculated beforehand in the DFT code, with the same PAW files. A threshold shift is the vacuum step of a blank, which is the same stack with a layer of HfO₂, less this stack's.", "check_against_measurements": "This method missed its check: for six elements, differences between mean shifts were 0.32 V off, where 0.25 was allowed and predicting no change gives 0.44. That supports a large change's direction, and not its size. The other quantities are unchecked. No measured shift was compared for Lu. No measured shift was compared for Zr.", "limits": "There is no silicon channel, gate metal or fixed charge, and the layer was put at the interface by hand. The potentials have no explicit long-range electrostatics. PET-MAD's energies favour large dipoles more than r²SCAN's do, so it probably exaggerates differences between layers. The slab's free faces can set its gap. The melt's height is fixed by an assumed volume for each oxide, which the added thickness mostly repeats.", "note": "This is one small glass. Its step scatters from glass to glass by 0.6 to 1.2 V, depending on the layer, so only the mean of many is a prediction. A state's shares are as the DFT code divides it among the atoms, and another division would give other shares.", "zero_of_the_shifts": "The blank only adds HfO₂ to HfO₂, which should shift nothing, yet its vacuum step lies 0.26 ± 0.05 V from that of the stack with no layer, for an unknown cause. So the zero of these shifts is unsure by about that much, and those from the blank were mostly more negative than the measured ones. This layer's mean shift is negative from the blank and positive from the stack with no layer, so the calculation doesn't show which way it moves a threshold.", "threshold_shift_of_all_cells_V": {"mean": -0.093, "standard_error": 0.061, "cells": 127, "mean_from_the_stack_with_no_layer": 0.165}, "r2SCAN": {"vacuum_step_hafnia_less_silica_eV": -0.381, "slab_gap_eV": 4.055, "highest_filled_state_shares": {"O": 0.95, "Si": 0.0, "Hf": 0.04, "Zr": 0.0, "Lu": 0.0}, "lowest_empty_state_shares": {"O": 0.34, "Si": 0.02, "Hf": 0.03, "Zr": 0.6, "Lu": 0.01}, "threshold_shift_V": -1.002, "largest_force_left_eV_per_angstrom": 0.442, "dopants": {"Lu": {"effective_coordination_number": 5.06, "oxygen_bond_angstrom": 2.219, "share_of_its_oxygens_on_Si": 0.0, "share_of_its_oxygens_on_Hf": 0.89}, "Zr": {"effective_coordination_number": 4.96, "oxygen_bond_angstrom": 2.053, "share_of_its_oxygens_on_Si": 0.31, "share_of_its_oxygens_on_Hf": 0.69}}, "Si_O_Si_bridges": 44, "oxygens_on_one_Si": 8, "O_O_bonds": 0}, "structure_from_the_learned_potentials": {"cell_angstrom": [10.5, 10.5, 29.0], "elements": "O O O O O O O O Si O Si O O O Si O Si O O Si O Si O O Si Si Si O O O Si O O O Si O Si O O O Si O O O O O O O O Si Si Si Si O Si O O O O Si O O Si O Si O Si O O O Si Si Hf O O Hf Hf O O O O Hf O O O O O Hf O Hf O O O O Hf O O Hf O Hf O Hf O O O O O O Hf O O O O Hf Hf Hf O Hf O O Hf O O O Hf O Hf O O O Hf Hf O O Hf O Hf O O O Hf O Hf O O Zr O O O O O Zr O O O Zr O O Zr O Zr O O Zr Lu Lu O", "tags": "00101010110110110010100000011110010101010110100010100010111100111010101121212222121221211112112121121212221122221211212211212212212211211112121111111111111111111111111", "positions_angstrom": [[5.346, 7.885, 5.411], [6.791, 5.822, 5.812], [7.056, 9.934, 10.271], [0.037, 2.566, 6.627], [7.677, 5.387, 12.819], [3.437, 4.273, 8.046], [9.878, 4.056, 11.59], [1.665, 0.792, 5.659], [3.009, 9.395, 10.643], [7.993, 1.686, 10.232], [1.586, 2.216, 6.421], [7.706, 4.789, 10.21], [0.021, 8.237, 11.122], [2.336, 8.826, 7.157], [8.045, 0.327, 9.359], [1.669, 3.469, 9.882], [7.77, 0.373, 6.26], [4.191, 5.452, 5.787], [7.591, 3.035, 12.317], [1.474, 7.513, 7.634], [5.694, 1.429, 11.7], [8.383, 5.905, 6.081], [7.542, 0.557, 7.855], [5.347, 9.317, 7.607], [9.937, 8.491, 5.871], [5.214, 8.133, 8.722], [2.143, 9.734, 5.796], [5.796, 6.36, 14.317], [5.497, 8.762, 12.161], [4.003, 8.73, 9.585], [0.135, 9.842, 10.502], [5.153, 6.782, 7.807], [8.458, 3.424, 7.946], [3.435, 2.626, 12.478], [2.932, 2.97, 8.861], [3.501, 0.187, 11.422], [5.375, 6.476, 6.209], [7.865, 8.087, 12.13], [8.534, 5.994, 7.706], [2.532, 8.11, 11.554], [9.028, 3.075, 6.448], [8.051, 0.537, 12.693], [10.114, 4.954, 9.238], [8.937, 9.77, 5.96], [1.224, 5.748, 11.235], [9.098, 7.178, 5.334], [3.725, 9.862, 5.355], [1.899, 6.135, 6.854], [9.517, 10.121, 9.373], [8.52, 4.809, 8.816], [6.695, 8.588, 11.094], [2.922, 4.879, 6.615], [5.168, 9.394, 5.979], [10.449, 7.977, 7.325], [9.654, 0.56, 13.097], [0.84, 8.941, 5.092], [6.333, 7.654, 9.81], [1.62, 9.888, 9.887], [10.473, 0.413, 11.683], [0.524, 4.468, 10.471], [6.382, 10.398, 5.546], [2.355, 1.893, 7.807], [1.381, 7.267, 10.784], [4.008, 2.298, 9.855], [7.279, 1.593, 11.713], [8.192, 1.866, 5.751], [4.128, 1.688, 11.386], [2.261, 3.598, 5.823], [1.638, 7.23, 9.198], [8.988, 4.465, 5.596], [6.655, 4.976, 14.144], [8.266, 4.345, 11.707], [3.931, 2.431, 23.483], [2.638, 4.69, 15.141], [2.642, 4.184, 23.853], [7.995, 9.372, 16.397], [1.265, 4.183, 22.383], [0.143, 9.434, 22.087], [7.923, 5.926, 21.892], [7.917, 9.428, 21.892], [4.34, 2.476, 18.214], [3.927, 9.431, 23.484], [8.28, 7.782, 14.808], [5.396, 5.932, 22.085], [5.081, 7.681, 23.904], [6.765, 4.197, 20.284], [2.669, 9.432, 21.9], [8.703, 5.943, 16.59], [6.204, 9.306, 15.454], [1.68, 6.411, 15.687], [10.177, 4.235, 16.507], [7.887, 7.68, 23.844], [9.344, 7.744, 20.021], [7.611, 7.522, 17.303], [1.264, 7.684, 22.385], [9.284, 0.621, 20.003], [2.636, 0.682, 23.855], [2.966, 9.464, 19.78], [1.574, 4.286, 20.196], [3.933, 5.931, 23.481], [4.609, 5.886, 18.155], [6.516, 4.183, 22.378], [6.75, 0.661, 20.276], [10.328, 7.684, 23.908], [5.083, 4.182, 23.906], [2.639, 7.684, 23.856], [4.069, 0.715, 20.084], [0.709, 0.807, 16.488], [9.176, 9.431, 23.476], [2.673, 5.935, 21.9], [0.145, 2.434, 22.087], [5.392, 9.434, 22.088], [7.349, 5.175, 18.055], [9.178, 2.433, 23.477], [5.491, 0.808, 18.641], [0.28, 4.097, 18.539], [5.079, 0.683, 23.908], [2.957, 2.518, 19.806], [7.886, 0.684, 23.841], [10.326, 0.682, 23.905], [0.28, 7.716, 18.529], [9.326, 4.07, 20.014], [7.889, 4.185, 23.854], [6.799, 7.634, 20.077], [6.509, 0.683, 22.376], [7.92, 2.44, 21.893], [8.158, 9.389, 19.771], [0.148, 5.934, 22.092], [10.33, 4.181, 23.907], [1.546, 0.65, 20.239], [1.262, 0.683, 22.383], [9.177, 5.93, 23.479], [2.672, 8.073, 15.705], [9.515, 9.424, 18.071], [6.512, 7.683, 22.375], [4.072, 7.795, 19.806], [3.033, 5.998, 19.664], [3.42, 1.421, 15.32], [9.583, 2.334, 18.152], [2.671, 2.429, 21.901], [8.183, 5.893, 19.816], [5.393, 2.434, 22.087], [8.192, 2.375, 19.777], [1.576, 2.464, 18.376], [5.567, 3.789, 14.199], [5.592, 4.139, 18.59], [10.418, 7.224, 16.514], [10.07, 1.851, 13.935], [9.722, 5.917, 18.474], [4.085, 4.236, 20.036], [1.614, 9.438, 18.222], [6.378, 8.149, 13.887], [7.752, 4.776, 15.302], [10.007, 9.665, 13.865], [6.829, 2.37, 18.305], [9.831, 2.136, 15.918], [1.749, 5.999, 18.029], [1.57, 7.668, 20.183], [3.668, 3.128, 14.423], [6.879, 9.787, 18.14], [0.323, 0.665, 18.577], [0.537, 6.674, 13.99], [4.22, 9.776, 17.93], [9.656, 7.811, 13.323], [2.692, 10.139, 16.287], [5.57, 7.824, 18.209], [8.401, 0.796, 16.038]]}, "structure_after_r2SCAN": {"cell_angstrom": [10.5, 10.5, 29.0], "elements": "O O O O O O O O Si O Si O O O Si O Si O O Si O Si O O Si Si Si O O O Si O O O Si O Si O O O Si O O O O O O O O Si Si Si Si O Si O O O O Si O O Si O Si O Si O O O Si Si Hf O O Hf Hf O O O O Hf O O O O O Hf O Hf O O O O Hf O O Hf O Hf O Hf O O O O O O Hf O O O O Hf Hf Hf O Hf O O Hf O O O Hf O Hf O O O Hf Hf O O Hf O Hf O O O Hf O Hf O O Zr O O O O O Zr O O O Zr O O Zr O Zr O O Zr Lu Lu O", "tags": "00101010110110110010100000011110010101010110100010100010111100111010101121212222121221211112112121121212221122221211212211212212212211211112121111111111111111111111111", "positions_angstrom": [[5.346, 7.885, 5.411], [6.791, 5.822, 5.812], [7.08, 9.969, 10.259], [0.037, 2.566, 6.627], [7.63, 5.46, 12.781], [3.437, 4.273, 8.046], [9.874, 4.17, 11.577], [1.665, 0.792, 5.659], [3.038, 9.435, 10.661], [8.081, 1.713, 10.21], [1.586, 2.216, 6.421], [7.691, 4.852, 10.188], [0.072, 8.131, 10.973], [2.336, 8.826, 7.157], [8.079, 0.344, 9.351], [1.648, 3.414, 9.867], [7.77, 0.373, 6.26], [4.191, 5.452, 5.787], [7.594, 3.109, 12.248], [1.474, 7.513, 7.634], [5.747, 1.444, 11.582], [8.383, 5.905, 6.081], [7.542, 0.557, 7.855], [5.347, 9.317, 7.607], [9.937, 8.491, 5.871], [5.214, 8.133, 8.722], [2.143, 9.734, 5.796], [6.188, 6.268, 14.751], [5.607, 8.574, 12.13], [4.046, 8.769, 9.616], [0.158, 9.758, 10.478], [5.153, 6.782, 7.807], [8.458, 3.424, 7.946], [3.569, 2.766, 12.374], [2.932, 2.97, 8.861], [3.53, 0.224, 11.456], [5.375, 6.476, 6.209], [8.049, 8.166, 12.024], [8.534, 5.994, 7.706], [2.556, 8.137, 11.55], [9.028, 3.075, 6.448], [8.048, 0.622, 12.667], [10.125, 4.951, 9.214], [8.937, 9.77, 5.96], [1.371, 5.688, 11.152], [9.098, 7.178, 5.334], [3.725, 9.862, 5.355], [1.899, 6.135, 6.854], [9.56, 10.153, 9.373], [8.52, 4.809, 8.816], [6.798, 8.578, 11.042], [2.922, 4.879, 6.615], [5.168, 9.394, 5.979], [10.449, 7.977, 7.325], [9.604, 0.679, 13.164], [0.84, 8.941, 5.092], [6.411, 7.682, 9.736], [1.649, 9.935, 9.906], [10.467, 0.044, 11.875], [0.543, 4.465, 10.445], [6.382, 10.398, 5.546], [2.355, 1.893, 7.807], [1.476, 7.221, 10.758], [4.032, 2.278, 9.799], [7.312, 1.659, 11.663], [8.192, 1.866, 5.751], [4.182, 1.722, 11.34], [2.261, 3.598, 5.823], [1.742, 7.237, 9.175], [8.988, 4.465, 5.596], [6.956, 4.901, 14.246], [8.262, 4.436, 11.681], [4.204, 3.006, 23.051], [2.893, 4.98, 14.904], [2.915, 4.759, 23.421], [8.414, 9.835, 16.046], [1.539, 4.758, 21.951], [0.416, 10.009, 21.655], [8.196, 6.502, 21.461], [8.191, 10.003, 21.46], [4.577, 3.037, 17.765], [4.201, 10.006, 23.052], [8.54, 7.533, 14.521], [5.67, 6.507, 21.653], [5.355, 8.256, 23.472], [7.026, 4.783, 19.847], [2.943, 10.007, 21.469], [8.991, 6.342, 16.212], [6.606, 9.373, 15.132], [1.885, 6.656, 15.454], [10.673, 4.955, 16.106], [8.161, 8.255, 23.413], [9.597, 8.34, 19.613], [8.046, 8.06, 17.074], [1.538, 8.259, 21.953], [9.53, 1.235, 19.54], [2.91, 1.257, 23.423], [3.228, 10.01, 19.358], [1.858, 4.863, 19.793], [4.206, 6.506, 23.049], [4.84, 6.442, 17.752], [6.79, 4.758, 21.946], [6.995, 1.226, 19.826], [10.601, 8.259, 23.476], [5.357, 4.757, 23.474], [2.913, 8.259, 23.424], [4.344, 1.253, 19.612], [0.776, 1.442, 16.082], [9.449, 10.006, 23.044], [2.946, 6.51, 21.468], [0.419, 3.009, 21.655], [5.665, 10.009, 21.656], [7.576, 5.712, 17.606], [9.451, 3.008, 23.045], [5.759, 1.354, 18.166], [0.575, 4.697, 18.188], [5.352, 1.258, 23.476], [3.229, 3.049, 19.381], [8.159, 1.259, 23.409], [10.6, 1.258, 23.473], [0.494, 8.288, 18.128], [9.583, 4.665, 19.622], [8.162, 4.76, 23.422], [7.048, 8.215, 19.679], [6.782, 1.258, 21.944], [8.193, 3.016, 21.461], [8.4, 9.986, 19.348], [0.422, 6.51, 21.66], [10.604, 4.756, 23.475], [1.821, 1.214, 19.8], [1.536, 1.258, 21.951], [9.451, 6.506, 23.047], [2.922, 8.314, 15.364], [9.793, 10.015, 17.665], [6.785, 8.258, 21.943], [4.344, 8.353, 19.387], [3.314, 6.556, 19.266], [3.646, 1.644, 15.129], [9.8, 3.004, 17.715], [2.944, 3.004, 21.469], [8.401, 6.518, 19.372], [5.667, 3.009, 21.656], [8.431, 2.995, 19.355], [1.819, 3.036, 17.985], [5.834, 3.759, 14.246], [5.816, 4.69, 18.167], [10.656, 7.8, 16.101], [10.106, 2.101, 13.626], [9.971, 6.478, 18.081], [4.352, 4.778, 19.629], [1.842, 10.0, 17.81], [6.595, 7.972, 13.81], [8.267, 4.564, 15.15], [9.779, 9.919, 14.218], [7.062, 2.942, 17.888], [9.8, 2.756, 15.566], [1.995, 6.493, 17.639], [1.833, 8.226, 19.74], [3.865, 3.346, 14.297], [7.141, 10.335, 17.705], [0.565, 1.292, 18.131], [0.794, 6.929, 13.649], [4.472, 10.245, 17.489], [9.903, 8.088, 13.203], [2.872, 10.377, 15.933], [5.863, 8.367, 17.76], [8.452, 1.349, 15.779]]}, "run_times": ["melt and quench of 2 cells with the learned potential PET-MAD, 64 runs (167 atoms): 2,313 to 8,141 s each on 4 vCPUs (AMD EPYC, Intel Xeon).", "r²SCAN relaxation, 128 runs (167 atoms): 123 to 738 s each on 16 vCPUs (AMD EPYC, Intel Xeon).", "HSE06 single point, 4 runs (167 atoms): 659 to 696 s each on 16 vCPUs (AMD EPYC)."]}